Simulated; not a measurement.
{"formula": "CsFe2As2", "space_group": "I4/mmm", "property": "band gap and magnetic moments under pressure", "method": {"name": "r²SCAN, from cells of slightly less and more volume with the shape and atoms relaxed, at 0 K", "program": "dft", "known_error": "In our tests of r²SCAN on nine mostly stiff crystals without moments, the gap's dE/d ln V was on average 1.0 eV from the measured one and its dE/dP 7 meV per GPa, though a soft crystal's error per GPa can be many times that, and those tests say nothing of a magnet's slopes."}, "notes": ["The remaining notes are on the crystal's structure and ground state.", "In square sheets of Fe in tetrahedra, r²SCAN gives moments that are too large, and often a gap. Real crystals with such sheets are mostly metals, with smaller moments or, as in FeSe and LiFeAs, no magnetic order.", "r²SCAN can choose the wrong magnetic order, or give one to a crystal that really has none."], "caution": "The crystal's structure or ground state is in some doubt; see the notes after the results.", "values": {"gap_slope_with_pressure_meV_per_GPa": -52.9, "gap_slope_with_log_volume_eV": 1.86, "least_direct_gap_slope_with_log_volume_eV": 1.12, "log_moment_slope_with_log_volume": 0.38, "hydrostatic_bulk_modulus_GPa": 35.1}, "structure": {"cell": {"a": 3.986, "c": 15.307}, "sites": [["Cs", "2a", 0, 0, 0], ["Fe", "4d", 0, 0.5, 0.25], ["As", "4e", 0, 0, 0.341]], "relaxed_in": "r²SCAN", "starting_structure": "a calculated one from the Materials Project"}, "ground_state": {"method": "r²SCAN", "program": "dft", "energy_above_hull_meV_per_atom": 0, "band_gap_eV": 0.27, "magnetic_order": "antiferromagnetic"}, "notes_on_the_results": {"notes": ["With 1% less and more volume (steps of 0.01 in ln V), and the shape and atoms relaxed, in the same magnetic order, the pressure changes by +0.36 and −0.34 GPa, which is a bulk modulus of 35.1 GPa. Each 1% of volume changes a by 0.31% and c by 0.39%.", "The r²SCAN gap changes by −18 meV when squeezed and by +19 meV when stretched, so dE/d ln V is 1.86 eV and dE/dP is −52.9 meV per GPa.", "The least direct gap changes by −12 meV when squeezed and by +10 meV when stretched, so its dE/d ln V is 1.12 eV and its dE/dP is −31.8 meV per GPa.", "The integral of the spin density's size, which is 1.32 μB per atom, changes by −0.39% when squeezed and by +0.38% when stretched, so d ln m/d ln V is 0.38.", "The remaining notes are on the crystal's structure and ground state.", "In its magnetic order, a distortion strains the crystal by up to 1.6% and shifts atoms by up to 0.06 Å, which is averaged out in the structure that is given."]}, "run_times": {"this_property": ["r²SCAN relaxation in a fixed cell, 7 runs (20 atoms, 96 k-points, spin-polarised): from 25 s (1 step) to 82 s (5 steps) on 16 vCPUs (AMD EPYC), summing to 5.8 min.", "r²SCAN single point with band energies, 3 runs (20 atoms, 96 k-points, bands at 111 k-points, spin-polarised): 60 to 68 s each on 16 vCPUs (AMD EPYC), summing to 3.1 min.", "Together these used 2.4 vCPU-hours."]}}